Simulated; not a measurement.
{"guest": "C", "face": "δ-Ni₂Si(100)", "about": "C in place of Si, from the face inwards. That bears on whether it gathers at the face of a growing film of Ni2Si, or is buried in it. The face was cut from the crystal with a = 5.02, b = 3.71, c = 7.04 Å, with Ni outermost.", "method": "Plane-wave PAW DFT in VASP 6.6.1, with its usual datasets at 450 eV. rev-vdW-DF2 made the structures, from the proposals of the learned potential PET-MAD. RPBE, BEEF-vdW and r²SCAN+rVV10 are single points on those, with all lengths scaled to each one's own lattice. The face is an ideal one, in a small cell with no other defect, and energies are electronic unless they say otherwise. The slab is Ni40Si20, 11.9 Å thick with its lowest 24 atoms held, in a cell of 0.52 nm² by 25.6 Å. Its k-mesh is 3×3 for structures and 4×5 shifted for energies, which are extrapolated from a Gaussian smearing of 0.2 eV, and have a dipole correction. The slab's runs have no spin, and each state was tested for a magnet from one start in rev-vdW-DF2. As the clean slab relaxed, an atom moved by 0.44 Å from the ideal cut. Against rev-vdW-DF2's, lengths are +1.2% in RPBE, +0.7% in BEEF-vdW, -0.9% in r²SCAN+rVV10. The guest is counted from CH4 less 2 H2, in the gas, and the atom that it replaces from solid Si, which needn't be in equilibrium with this compound.", "search": "One Si atom was replaced in each of 3 of its planes. At each site, PET-MAD relaxed 32 starts up to 1.5 Å off the site, and DFT the lowest one or two that stayed within 2.4 Å of it and left the other atoms on theirs. Any structure in which whole planes of the film had slid was set aside, even if lower, since these values are for the unfaulted film. The guest may be lower between the atoms, on top of the face, or where a neighbour has filled the site, none of which is sought here, and nor is any barrier.", "known_errors": ["Our check against measurements, mostly quoted ones, had only lone atoms in pure metals, with no halogen and only two on a lattice site. It added the interstitials' zero-point energies. For the deepest H's energy against the enthalpy of solution in the bulk, in 14 cases (H), rev-vdW-DF2 was off by a mean 0.11 eV (24% of their mean size), and by 21% in the changes between them, which met our mark. The first figure is 42% in RPBE, 52% in BEEF-vdW and 23% in r²SCAN+rVV10. For the face's state against the deepest, beside the enthalpy of segregation, in 15 cases (C, S, Si and H), rev-vdW-DF2 was off by a mean 0.29 eV (23% of their mean size), and by 56% in the changes between them, which missed our mark. The first figure is 25% in RPBE, 25% in BEEF-vdW and 30% in r²SCAN+rVV10. Those on a lattice site were off by 0.70 eV (50%) and 0.75 eV (79%), against measurements that we had marked beforehand as weak.", "In random samples, the differences between a case's states and tops moved by a mean 0.01 eV (1% of their mean size) and at most 0.10 eV, in 174 cases, with two more k-points each way in rev-vdW-DF2. Lone atoms' formation energies then moved by a mean 0.01 eV (1% of their mean size) and at most 0.14 eV, in 171 cases. The Bader charges' grid wasn't tested.", "Our DFT code, a second code with its own datasets, differed on the energies between states and tops by a mean 0.02 eV (1% of their mean size) and at most 0.14 eV, in 122 cases, and in r²SCAN+rVV10 by a mean 0.02 eV (1% of their mean size) and at most 0.15 eV, in 122 cases. It didn't repeat the formation energies.", "On lattice sites, a larger slab moved those differences in rev-vdW-DF2 by a mean 0.11 eV (13% of their mean size) and at most 0.53 eV, in 18 cases, and the formation energies by a mean 0.09 eV (5% of their mean size) and at most 0.59 eV, in 20 cases.", "Between the atoms, a larger slab moved those differences in rev-vdW-DF2 by a mean 0.08 eV (4% of their mean size) and at most 0.37 eV, in 9 cases, and the formation energies by a mean 0.05 eV (4% of their mean size) and at most 0.20 eV, in 9 cases.", "With three times the starts, on the same potential, 1 of 119 states and 1 of 15 tops were new or over 0.05 eV lower."], "sites": [{"site_under_the_outermost_atoms_Å": 0.6, "the_guest_lies": "in the site", "formation_energy_eV": {"rev-vdW-DF2": 3.59, "RPBE": 3.98, "BEEF-vdW": 3.77, "r²SCAN+rVV10": 3.78, "range": "0.39 eV, 10% of their mean size", "signs": "agree"}, "energy_over_that_at_3.5_Å_eV": {"rev-vdW-DF2": -0.58, "RPBE": -0.54, "BEEF-vdW": -0.6, "r²SCAN+rVV10": -0.68, "range": "0.14 eV, 23% of their mean size", "signs": "agree"}, "in_rev-vdW-DF2": {"move_off_the_site_Å": 0.5, "height_over_the_clean_face's_outermost_atoms_Å": -0.25, "nearest_neighbours_Å": {"Ni": [1.9, 1.9, 1.99, 1.99, 2.25]}, "bader_charge_e": -0.7, "largest_move_of_a_film_atom_Å": 0.57, "it_and_its_neighbours_Å": "C 0.00 0.00 -0.25; Ni -0.03 -1.89 -0.03; Ni -1.57 1.04 -0.03; Ni 0.62 1.84 -0.69; Ni 1.87 -0.53 -0.69; Ni -1.74 -0.92 -1.35"}}, {"site_under_the_outermost_atoms_Å": 3.1, "the_guest_lies": "in the site", "formation_energy_eV": {"rev-vdW-DF2": 4.25, "RPBE": 4.67, "BEEF-vdW": 4.45, "r²SCAN+rVV10": 4.57, "range": "0.42 eV, 9% of their mean size", "signs": "agree"}, "energy_over_that_at_3.5_Å_eV": {"rev-vdW-DF2": 0.09, "RPBE": 0.15, "BEEF-vdW": 0.08, "r²SCAN+rVV10": 0.11, "range": "0.07 eV, 65% of their mean size", "signs": "agree"}, "in_rev-vdW-DF2": {"move_off_the_site_Å": 0.22, "height_over_the_clean_face's_outermost_atoms_Å": -3.13, "nearest_neighbours_Å": {"Ni": [1.94, 1.95, 2.04, 2.04, 2.2, 2.21, 2.22]}, "bader_charge_e": -0.71, "largest_move_of_a_film_atom_Å": 0.49, "it_and_its_neighbours_Å": "C 0.00 0.00 -3.13; Ni -0.02 -0.02 -5.07; Ni -1.58 -0.84 -2.36; Ni -0.21 1.64 -1.93; Ni 1.23 -1.10 -1.93; Ni -1.75 1.16 -3.78; Ni -0.03 -2.11 -3.78; Ni 1.97 1.03 -3.06"}}, {"site_under_the_outermost_atoms_Å": 3.5, "the_guest_lies": "in the site", "formation_energy_eV": {"rev-vdW-DF2": 4.17, "RPBE": 4.52, "BEEF-vdW": 4.37, "r²SCAN+rVV10": 4.46, "range": "0.35 eV, 8% of their mean size", "signs": "agree"}, "in_rev-vdW-DF2": {"move_off_the_site_Å": 0.8, "height_over_the_clean_face's_outermost_atoms_Å": -3.28, "nearest_neighbours_Å": {"Ni": [1.83, 1.9, 1.9, 1.9, 1.94]}, "bader_charge_e": -0.63, "largest_move_of_a_film_atom_Å": 0.43, "it_and_its_neighbours_Å": "C 0.00 0.00 -3.28; Ni -0.79 0.35 -1.66; Ni 1.22 1.40 -3.66; Ni 0.71 -0.84 -4.83; Ni 1.49 -0.79 -2.40; Ni -0.83 -1.74 -3.06"}}], "doubts": ["Some of these results are doubtful; see the notes after them."], "notes_on_the_results": {"doubts": ["The clean slab may be a magnet, as its test with spin gave no usable energy."]}, "run_times": ["rev-vdW-DF2 single points on a crystal at several volumes in VASP, 2 runs (2 to 12 atoms): 395 to 1,033 s each on 16 vCPUs (AMD EPYC).", "RPBE single points on a crystal at several volumes in VASP, 2 runs (2 to 12 atoms): 23 to 621 s each on 16 vCPUs (AMD EPYC).", "BEEF-vdW single points on a crystal at several volumes in VASP, 2 runs (2 to 12 atoms): 395 to 1,097 s each on 16 vCPUs (AMD EPYC).", "r²SCAN+rVV10 single points on a crystal at several volumes in VASP, 2 runs (2 to 12 atoms): 367 to 1,146 s each on 16 vCPUs (AMD EPYC).", "a search with the learned potential PET-MAD, 4 runs (60 atoms): 53 to 89 s each on 16 vCPUs (AMD EPYC, Intel Xeon).", "rev-vdW-DF2 relaxation of a slab in VASP, with the learned potential PET-MAD choosing the steps, 7 runs (60 atoms): 599 to 1,356 s each on 16 vCPUs (AMD EPYC, Intel Xeon).", "rev-vdW-DF2 single point on a slab in VASP, with Bader's charges by critic2, 5 runs (60 atoms): 456 to 854 s each on 16 vCPUs (AMD EPYC, Intel Xeon).", "RPBE, BEEF-vdW and r²SCAN+rVV10 single points on a slab in VASP, 4 runs (60 atoms): 2,679 to 3,356 s each on 16 vCPUs (AMD EPYC, Intel Xeon).", "rev-vdW-DF2 test for spin in VASP, 4 runs (60 atoms): 5,390 to 5,944 s each on 16 vCPUs (AMD EPYC, Intel Xeon).", "rev-vdW-DF2 relaxation of a molecule, and its single points in four functionals, in VASP, 2 runs (2 to 5 atoms): 132 to 153 s each on 16 vCPUs (AMD EPYC)."]}